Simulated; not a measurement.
{"formula": "Ag2W2O7", "space_group": "C2/m", "property": "spin–orbit splittings at the band edges", "method": {"name": "r²SCAN with spin–orbit coupling", "program": "dft", "known_error": "In our tests on 11 semiconductors with no atom heavier than tellurium, r²SCAN's split-off energies were typically 5% under the measured ones (in Carrier and Wei, arXiv:cond-mat/0403409), while its gaps are usually too narrow, and its spin splittings have had only one test against measurement (Sakano et al., arXiv:1205.3005)."}, "notes": ["The bands, and so the gap, were made self-consistent with spin–orbit coupling, with no atom moved.", "The crystal has an inversion, which with time reversal keeps every level twofold, so no band's spins are split.", "Coordinates of k are in the reciprocal axes of the conventional cell.", "The remaining notes are on the crystal's structure and ground state.", "r²SCAN puts Cu's and Ag's filled d levels too high, so such a compound's gap is typically 0.8 to 1.5 eV too narrow, and can close."], "caution": "The crystal's structure or ground state is in some doubt; see the notes after the results.", "structure": {"cell": {"a": 6.601, "b": 8.959, "c": 6.032, "beta": 101.44}, "sites": [["Ag", "4g", 0, 0.3231, 0], ["W", "4i", 0.2519, 0, 0.3997], ["O", "2c", 0, 0, 0.5], ["O", "4i", 0.4322, 0, 0.6751], ["O", "8j", 0.2252, 0.1632, 0.2349]], "relaxed_in": "r²SCAN", "starting_structure": "a calculated one from the Alexandria database"}, "values": {"r²SCAN_gap_without_the_coupling_eV": 2.16, "r²SCAN_gap_with_the_coupling_eV": 2.07, "valence_top_at": "Γ", "conduction_bottom_at": "near k = (0.54, 0.04, −0.12)", "valence_spin_splitting_meV": 0, "valence_spin_splitting_coefficient_α_eV_Å": 0, "conduction_spin_splitting_meV": 0, "conduction_spin_splitting_coefficient_α_eV_Å": 0}, "ground_state": {"method": "r²SCAN", "program": "dft", "energy_above_hull_meV_per_atom": 66, "magnetic_order": "none"}, "notes_on_the_results": {"notes": ["Without the coupling, neither edge is a threefold level that lies clear of the other bands, so no split-off energy is given.", "The remaining notes are on the crystal's structure and ground state.", "The crystal lies 66 meV per atom above another structure of this formula, a measured one (COD 4027815) in space group P-1."]}, "run_times": {"this_property": ["r²SCAN+SOC single point with band energies (11 atoms, 60 k-points, with a search for the band edges over many further k-points): 21 s on 16 vCPUs (Intel Xeon)."]}}